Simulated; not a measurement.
{"formula": "Ti7TaN8", "space_group": "Fm-3m", "property": "dilute substitutional solute", "of": {"solute": "O", "on_the_site_of": "N"}, "method": {"name": "r²SCAN supercell, relaxed in a fixed cell and corrected for its strain", "program": "dft", "known_error": "In pure non-magnetic metals, plain r²SCAN missed 22 measured heats of solution by 0.13 eV on average and up to 0.5, 32 changes of volume by 0.6 Å³ and up to 3.8, with transition metals' the worst, and 18 bindings with a vacancy by 0.07 eV and up to 0.2, and all three heats at saturation were 0.3 to 0.7 eV too high; no compound was checked."}, "notes": ["One atom of O took the place of one of N in a supercell of 96 atoms that repeats every 10.4 Å, and the atoms were relaxed in the fixed cell. Each of two unlike sites was calculated.", "No site between the atoms was calculated. Each relaxation kept its starting symmetry, so a lower form with less would have been missed. Zero-point motion and the entropy of vibrations are left out.", "An element's sites are numbered in the order in which the structure lists them.", "The values leave out spin–orbit coupling."], "values": {"replaces": "N", "site": ["N", "8c", 0.25, 0.25, 0.25], "heat_of_solution_from_its_element_eV": -4.04, "chemical_potential_of_the_replaced_atom_for_that_heat_from_its_element_eV": -2.33, "heat_of_solution_at_saturation_eV": 0.2, "change_of_volume_Å3_per_solute_atom": 1.0}, "structure": {"cell": {"a": 8.513}, "sites": [["Ti", "4a", 0, 0, 0], ["Ti", "24d", 0, 0.25, 0.25], ["Ta", "4b", 0.5, 0.5, 0.5], ["N", "8c", 0.25, 0.25, 0.25], ["N", "24e", 0.2483, 0, 0]], "relaxed_in": "r²SCAN", "starting_structure": "an ordered model of a disordered alloy, made by putting other elements into a structure from the Materials Project or the Crystallography Open Database and relaxing it with the learned potential PET-OMat"}, "ground_state": {"method": "r²SCAN", "program": "dft", "energy_above_hull_meV_per_atom": 30, "magnetic_order": "none"}, "notes_on_the_results": {"notes": ["Its heat of solution on N1 is −4.04 eV, counted from O₂ molecules, so dissolving it gives off heat. That is for the growth of the host that favours the solute most, with a chemical potential, counted from the element at 0 K, of −2.33 eV for N, in equilibrium with solid TiN from the Materials Project and solid Ta₂N from the Materials Project. It would be −3.84 eV on N2. At saturation the heat on N1 is 0.20 eV, with chemical potentials, counted from the elements at 0 K, of −4.24 eV for O and −2.33 eV for N, in equilibrium with solid TiN from the Materials Project, solid Ta₂N from the Materials Project and solid Ti₂TaO₆ (structure by analogy). That heat depends on how stable solid Ti₂TaO₆ really is, for which only a predicted structure was used. The higher that is, the less dissolves there. The other elements' sites weren't calculated, and may be cheaper. The host lies 30 meV per atom above its competing phases, which set the chemical potentials. Its own atoms' are on average that much higher, and one element's may be several times that, which would shift the heats.", "Relaxing moves the nearest atoms: 6 Ti by 0.10 Å outwards on average. By the cell's stress and the host's bulk modulus, each atom of O would swell the crystal by 1.0 Å³, or 11% of a mean atom's volume. No moment was put on the solute."]}, "run_times": {"this_property": ["Choice of a supercell: 6 s on 16 vCPUs (AMD EPYC).", "r²SCAN single point, 3 runs (16 atoms, 1,080 k-points): 57 to 68 s each on 4 vCPUs (AMD EPYC), summing to 3.2 min.", "r²SCAN single point, 4 runs (96 atoms): from 2.3 min (3×3×3 k-mesh, spin-polarised) to 5.6 min (180 k-points) on 16 vCPUs (AMD EPYC), summing to 16 min.", "r²SCAN relaxation in a fixed cell, 4 runs (96 atoms, 3×3×3 k-mesh): from 86 s (4 steps) to 2.1 min (8 steps) on 16 vCPUs (AMD EPYC), summing to 7.3 min.", "Together these used 6.4 vCPU-hours.", "Its runs, timed or not, include those on the perfect crystal, but not any shared ones behind its elements' energies and its competing phases."]}}